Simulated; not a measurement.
{"series": "AlN with n Sc on cation sites, in a cell of 48 formula units, with the dopants filling adjacent basal planes in turn, stress-free", "what_changes": "the number n", "about": "These values are gathered from the members' own records, and the series may have further members that aren't given here. A pair of members is compared in the methods that have both. The methods disagree on it if two put it in opposite orders, each by more than any stated margin, and it's otherwise too close to tell if one is within that margin. Signs are counted likewise. A percentage is null where the mean size is within the margin. Agreement between methods doesn't show that they're right.", "quantities": [{"quantity": "the rock salt phase's energy over the wurtzite phase's, in meV per formula unit", "methods_and_checks": ["DFT, from structures that the learned potential PET-MAD proposed. Each semilocal functional has its own relaxations, and any other method is a single point on those of r²SCAN+rVV10. Rock salt's cations are always quasi-random. The nearest checks against measurements follow, for r²SCAN+rVV10. The dopant's share past which rock salt is lower than wurtzite, against where it first appears in films: 33% off on 4 values (mark 25%). This missed our marks. It's 49% against 35 to 40% in AlScN, 37% against 58% in ZnMgO, and 19% against 30% in AlCrN."], "members": [{"member": "n = 0 (Al48N48)", "r²SCAN+rVV10": 300.9, "r²SCAN": 342.2, "PBEsol": 208.7, "LDA": 194.0, "HSE06": 290.4, "RPA@r²SCAN": 313.4}, {"member": "n = 8 (Al40Sc8N48)", "r²SCAN+rVV10": 173.5, "r²SCAN": 217.6, "PBEsol": 92.1, "LDA": 72.8, "HSE06": 171.0}, {"member": "n = 12 (Al36Sc12N48)", "r²SCAN+rVV10": 90.4, "r²SCAN": 136.2, "PBEsol": 19.8, "LDA": -2.6, "HSE06": 92.2}, {"member": "n = 16 (Al32Sc16N48)", "r²SCAN+rVV10": 42.2, "r²SCAN": 89.1, "PBEsol": -21.9, "LDA": -47.2, "HSE06": 49.7}, {"member": "n = 20 (Al28Sc20N48)", "r²SCAN+rVV10": -23.7, "r²SCAN": 24.6, "PBEsol": -78.8, "LDA": -107.8, "HSE06": -10.0}, {"member": "n = 24 (Al24Sc24N48)", "r²SCAN+rVV10": -103.4, "r²SCAN": -53.4, "PBEsol": -145.4, "LDA": -178.4, "HSE06": -82.9}], "agreement": {"margin": 2.0, "all methods": {"on_each_member's_sign": {"agree": 3, "disagree": 3}, "on_each_pair's_order": {"agree": 15, "disagree": 0}}, "r²SCAN against r²SCAN+rVV10": {"on_each_member's_sign": {"agree": 5, "disagree": 1}, "on_each_pair's_order": {"agree": 15, "disagree": 0}, "mean_difference": 46.1, "mean_absolute_difference_as_percent_of_the_mean_size": 37.7, "mean_absolute_difference_in_changes_between_members_as_percent_of_their_mean_size": 2.1}, "PBEsol against r²SCAN+rVV10": {"on_each_member's_sign": {"agree": 5, "disagree": 1}, "on_each_pair's_order": {"agree": 15, "disagree": 0}, "mean_difference": -67.6, "mean_absolute_difference_as_percent_of_the_mean_size": 55.2, "mean_absolute_difference_in_changes_between_members_as_percent_of_their_mean_size": 12.6}, "LDA against r²SCAN+rVV10": {"on_each_member's_sign": {"agree": 4, "disagree": 2}, "on_each_pair's_order": {"agree": 15, "disagree": 0}, "mean_difference": -91.5, "mean_absolute_difference_as_percent_of_the_mean_size": 74.8, "mean_absolute_difference_in_changes_between_members_as_percent_of_their_mean_size": 8.0}, "HSE06 against r²SCAN+rVV10": {"on_each_member's_sign": {"agree": 6, "disagree": 0}, "on_each_pair's_order": {"agree": 15, "disagree": 0}, "mean_difference": 5.08, "mean_absolute_difference_as_percent_of_the_mean_size": 7.7, "mean_absolute_difference_in_changes_between_members_as_percent_of_their_mean_size": 7.9}}}, {"quantity": "the wurtzite phase's gap, in eV", "methods_and_checks": ["DFT, from structures that the learned potential PET-MAD proposed. Each semilocal functional has its own relaxations, and any other method is a single point on those of r²SCAN+rVV10. The gap counts a defect's level. The nearest checks against measurements follow. The HSE06 gap, against AlScN, AlBN, AlYN and ZnMgO films: 12% off on 13 values (mark 10%); the changes are 39% off; 7 of 8 go the right way. This missed our marks."], "members": [{"member": "n = 0 (Al48N48)", "r²SCAN+rVV10": 4.89, "r²SCAN": 4.9, "PBEsol": 4.11, "LDA": 4.42, "HSE06": 5.63, "G₀W₀@r²SCAN": 6.42}, {"member": "n = 8 (Al40Sc8N48)", "r²SCAN+rVV10": 3.96, "r²SCAN": 3.98, "PBEsol": 3.53, "LDA": 3.5, "HSE06": 4.88}, {"member": "n = 12 (Al36Sc12N48)", "r²SCAN+rVV10": 3.41, "r²SCAN": 3.44, "PBEsol": 3.01, "LDA": 2.97, "HSE06": 4.31}, {"member": "n = 16 (Al32Sc16N48)", "r²SCAN+rVV10": 3.51, "r²SCAN": 3.53, "PBEsol": 3.1, "LDA": 3.07, "HSE06": 4.39}, {"member": "n = 20 (Al28Sc20N48)", "r²SCAN+rVV10": 3.65, "r²SCAN": 3.68, "PBEsol": 3.23, "LDA": 3.19, "HSE06": 4.54}, {"member": "n = 24 (Al24Sc24N48)", "r²SCAN+rVV10": 3.48, "r²SCAN": 3.51, "PBEsol": 3.09, "LDA": 3.03, "HSE06": 4.39}], "agreement": {"margin": 0.03, "all methods": {"on_each_member's_sign": {"agree": 6, "disagree": 0}, "on_each_pair's_order": {"agree": 14, "disagree": 0, "too_close_to_tell": 1}}, "r²SCAN against r²SCAN+rVV10": {"on_each_member's_sign": {"agree": 6, "disagree": 0}, "on_each_pair's_order": {"agree": 14, "disagree": 0, "too_close_to_tell": 1}, "mean_difference": 0.0233, "mean_absolute_difference_as_percent_of_the_mean_size": 0.6, "mean_absolute_difference_in_changes_between_members_as_percent_of_their_mean_size": 1.6}, "PBEsol against r²SCAN+rVV10": {"on_each_member's_sign": {"agree": 6, "disagree": 0}, "on_each_pair's_order": {"agree": 14, "disagree": 0, "too_close_to_tell": 1}, "mean_difference": -0.472, "mean_absolute_difference_as_percent_of_the_mean_size": 12.4, "mean_absolute_difference_in_changes_between_members_as_percent_of_their_mean_size": 22.8}, "LDA against r²SCAN+rVV10": {"on_each_member's_sign": {"agree": 6, "disagree": 0}, "on_each_pair's_order": {"agree": 14, "disagree": 0, "too_close_to_tell": 1}, "mean_difference": -0.453, "mean_absolute_difference_as_percent_of_the_mean_size": 11.9, "mean_absolute_difference_in_changes_between_members_as_percent_of_their_mean_size": 2.4}, "HSE06 against r²SCAN+rVV10": {"on_each_member's_sign": {"agree": 6, "disagree": 0}, "on_each_pair's_order": {"agree": 14, "disagree": 0, "too_close_to_tell": 1}, "mean_difference": 0.873, "mean_absolute_difference_as_percent_of_the_mean_size": 22.9, "mean_absolute_difference_in_changes_between_members_as_percent_of_their_mean_size": 11.1}}}, {"quantity": "the barrier to uniform reversal by the layered hexagonal structure, in meV per formula unit", "methods_and_checks": ["DFT, from structures that the learned potential PET-MAD proposed. Each semilocal functional has its own relaxations, and any other method is a single point on those of r²SCAN+rVV10. A barrier is its top over the starting state, so it leaves out the larger climb from any lower structure on the way. Barriers have no measured values. The nearest checks against measurements follow, for r²SCAN+rVV10. The steepest slope of a uniform reversal's energy against its polarisation, in stress-free cells, against alloy films' coercive fields: 4.0 times as large on 9 values (mark 50%). This missed our marks. In clamped AlScN it's 6 times. Films switch by nuclei and moving walls. That slope's relative changes, against those of coercive fields: the changes are 39% off; 12 of 14 go the right way. This met our marks."], "members": [{"member": "n = 0 (Al48N48)", "r²SCAN+rVV10": 226.2, "r²SCAN": 234.8, "PBEsol": 194.5, "LDA": 194.1, "HSE06": 223.6, "RPA@r²SCAN": 243.0}, {"member": "n = 8 (Al40Sc8N48)", "r²SCAN+rVV10": 159.3, "r²SCAN": 168.1, "PBEsol": 128.2, "LDA": 125.1, "HSE06": 155.9}, {"member": "n = 12 (Al36Sc12N48)", "r²SCAN+rVV10": 149.9, "r²SCAN": 158.8, "PBEsol": 117.5, "LDA": 114.0, "HSE06": 146.2}, {"member": "n = 16 (Al32Sc16N48)", "r²SCAN+rVV10": 95.7, "r²SCAN": 104.4, "PBEsol": 69.5, "LDA": 64.5, "HSE06": 94.1}, {"member": "n = 20 (Al28Sc20N48)", "r²SCAN": 59.4, "PBEsol": 35.1, "LDA": 30.2, "HSE06": 52.8}, {"member": "n = 24 (Al24Sc24N48)", "r²SCAN+rVV10": 35.7, "r²SCAN": 42.2, "PBEsol": 20.2, "LDA": 15.8, "HSE06": 37.1}]}, {"quantity": "the barrier on the lowest free path found, in meV per formula unit", "methods_and_checks": ["DFT, from structures that the learned potential PET-MAD proposed. Each semilocal functional has its own relaxations, and any other method is a single point on those of r²SCAN+rVV10. A barrier is its top over the starting state, so it leaves out the larger climb from any lower structure on the way. On a free path the rows of atoms needn't reverse in step, so its barrier depends on the cell's size. The main method is r²SCAN+rVV10. The other methods have only the saddle that is highest in the main one. Barriers have no measured values. The nearest checks against measurements follow, for r²SCAN+rVV10. The steepest slope of a uniform reversal's energy against its polarisation, in stress-free cells, against alloy films' coercive fields: 4.0 times as large on 9 values (mark 50%). This missed our marks. In clamped AlScN it's 6 times. Films switch by nuclei and moving walls. That slope's relative changes, against those of coercive fields: the changes are 39% off; 12 of 14 go the right way. This met our marks."], "members": [{"member": "n = 0 (Al48N48)", "r²SCAN+rVV10": 95.0, "r²SCAN": 91.4, "PBEsol": 92.5, "LDA": 96.0, "HSE06": 92.0}, {"member": "n = 8 (Al40Sc8N48)", "r²SCAN+rVV10": 78.5, "r²SCAN": 74.8, "PBEsol": 75.4, "LDA": 79.0, "HSE06": 73.9}, {"member": "n = 12 (Al36Sc12N48)", "r²SCAN+rVV10": 69.1, "r²SCAN": 65.1, "PBEsol": 66.3, "LDA": 69.8, "HSE06": 63.7}, {"member": "n = 16 (Al32Sc16N48)", "r²SCAN+rVV10": 61.9, "r²SCAN": 58.2, "PBEsol": 58.9, "LDA": 62.4, "HSE06": 55.8}, {"member": "n = 20 (Al28Sc20N48)", "note": "Its rows are in step at its top.", "r²SCAN+rVV10": 47.2, "r²SCAN": 54.0, "PBEsol": 31.8, "LDA": 27.1, "HSE06": 47.9}, {"member": "n = 24 (Al24Sc24N48)", "note": "Its rows are in step at its top. Its own record lists a doubt. In PET-MAD the free path passes through a structure 36 meV per formula unit below both polar states. The barrier that is given counts from the start, and the climb out of that structure is larger.", "r²SCAN+rVV10": 35.4, "r²SCAN": 41.9, "PBEsol": 20.1, "LDA": 15.6, "HSE06": 36.8}], "agreement": {"margin": 2.0, "all methods": {"on_each_member's_sign": {"agree": 6, "disagree": 0}, "on_each_pair's_order": {"agree": 15, "disagree": 0}}, "r²SCAN against r²SCAN+rVV10": {"on_each_member's_sign": {"agree": 6, "disagree": 0}, "on_each_pair's_order": {"agree": 15, "disagree": 0}, "mean_difference": -0.283, "mean_absolute_difference_as_percent_of_the_mean_size": 7.3, "mean_absolute_difference_in_changes_between_members_as_percent_of_their_mean_size": 21.2}, "PBEsol against r²SCAN+rVV10": {"on_each_member's_sign": {"agree": 6, "disagree": 0}, "on_each_pair's_order": {"agree": 15, "disagree": 0}, "mean_difference": -7.02, "mean_absolute_difference_as_percent_of_the_mean_size": 10.9, "mean_absolute_difference_in_changes_between_members_as_percent_of_their_mean_size": 25.6}, "LDA against r²SCAN+rVV10": {"on_each_member's_sign": {"agree": 6, "disagree": 0}, "on_each_pair's_order": {"agree": 15, "disagree": 0}, "mean_difference": -6.2, "mean_absolute_difference_as_percent_of_the_mean_size": 11.0, "mean_absolute_difference_in_changes_between_members_as_percent_of_their_mean_size": 41.8}, "HSE06 against r²SCAN+rVV10": {"on_each_member's_sign": {"agree": 6, "disagree": 0}, "on_each_pair's_order": {"agree": 15, "disagree": 0}, "mean_difference": -2.83, "mean_absolute_difference_as_percent_of_the_mean_size": 5.5, "mean_absolute_difference_in_changes_between_members_as_percent_of_their_mean_size": 14.4}}}, {"quantity": "the polarisation that reverses by the layered hexagonal structure, in μC/cm²", "methods_and_checks": ["DFT, from structures that the learned potential PET-MAD proposed. Each semilocal functional has its own relaxations, and any other method is a single point on those of r²SCAN+rVV10. The nearest checks against measurements follow, for r²SCAN+rVV10. The polarisation, against the remanent one of AlScN, AlBN, AlYN, AlGdN, GaScN and ZnMgO films: 7% off on 15 values (mark 10%); the changes are 37% off; 6 of 6 go the right way. This met our marks."], "members": [{"member": "n = 0 (Al48N48)", "r²SCAN+rVV10": 135.0, "r²SCAN": 134.7, "PBEsol": 133.8, "LDA": 136.0}, {"member": "n = 8 (Al40Sc8N48)", "r²SCAN+rVV10": 127.1, "r²SCAN": 126.9, "PBEsol": 125.7, "LDA": 127.7}, {"member": "n = 12 (Al36Sc12N48)", "r²SCAN+rVV10": 124.2, "r²SCAN": 123.9, "PBEsol": 122.6, "LDA": 124.5}, {"member": "n = 16 (Al32Sc16N48)", "r²SCAN+rVV10": 119.3, "r²SCAN": 119.2, "PBEsol": 117.6, "LDA": 119.3}, {"member": "n = 20 (Al28Sc20N48)", "r²SCAN+rVV10": 115.1, "r²SCAN": 115.2, "PBEsol": 113.2, "LDA": 114.6}, {"member": "n = 24 (Al24Sc24N48)", "r²SCAN+rVV10": 112.4, "r²SCAN": 112.4, "PBEsol": 110.1, "LDA": 111.5}], "agreement": {"margin": 0.3, "all methods": {"on_each_member's_sign": {"agree": 6, "disagree": 0}, "on_each_pair's_order": {"agree": 15, "disagree": 0}}, "r²SCAN against r²SCAN+rVV10": {"on_each_member's_sign": {"agree": 6, "disagree": 0}, "on_each_pair's_order": {"agree": 15, "disagree": 0}, "mean_difference": -0.133, "mean_absolute_difference_as_percent_of_the_mean_size": 0.1, "mean_absolute_difference_in_changes_between_members_as_percent_of_their_mean_size": 1.9}, "PBEsol against r²SCAN+rVV10": {"on_each_member's_sign": {"agree": 6, "disagree": 0}, "on_each_pair's_order": {"agree": 15, "disagree": 0}, "mean_difference": -1.68, "mean_absolute_difference_as_percent_of_the_mean_size": 1.4, "mean_absolute_difference_in_changes_between_members_as_percent_of_their_mean_size": 4.6}, "LDA against r²SCAN+rVV10": {"on_each_member's_sign": {"agree": 6, "disagree": 0}, "on_each_pair's_order": {"agree": 15, "disagree": 0}, "mean_difference": 0.0833, "mean_absolute_difference_as_percent_of_the_mean_size": 0.5, "mean_absolute_difference_in_changes_between_members_as_percent_of_their_mean_size": 8.5}}}]}